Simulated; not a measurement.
{"series": "decomposition of an adsorbed fragment, as the site changes (reaction: SiH₂* → SiH* + H*; crystal: Si; face: (001)-2×1; cover of the other sites: none; a guest atom: with one P atom just under the site)", "what_changes": "the site", "about": "These values are gathered from the members' own records, and the series may have further members that aren't given here. A pair of members is compared in the methods that have both. The methods disagree on it if two put it in opposite orders, each by more than any stated margin, and it's otherwise too close to tell if one is within that margin. Signs are counted likewise. A percentage is null where the mean size is within the margin. Agreement between methods doesn't show that they're right.", "quantities": [{"quantity": "the barrier from the lowest earlier minimum on the surface to the saddle, in eV", "methods_and_checks": ["Plane-wave PAW DFT on slabs in the DFT code, with no zero-point terms. A learned potential proposed the structures, r²SCAN+rVV10 converged them, and any other method is a single point on those. This sort of step missed our check against measurements. Against a barrier that we estimated from the measured lifetime of SiH₃ on Si(001) and an assumed prefactor, with zero-point terms added and the lowest of our mechanisms, r²SCAN+rVV10 was 0.34 eV too low (36% of its size). On the same structures the error was 0.34 eV (37%) in HSE06-D3(BJ), 0.53 eV (56%) in rev-vdW-DF2, 0.40 eV (43%) in RPBE. RPBE has no dispersion term, so can put a state that dispersion binds, as it does a large adsorbed molecule, far too high. The methods' agreement is therefore also counted without it."], "members": [{"member": "bridging neighbouring atoms of two dimers in one row (Si and Si)", "note": "Its own record lists a doubt.", "r²SCAN+rVV10": 0.93, "HSE06-D3(BJ)": 0.98, "rev-vdW-DF2": 0.84, "RPBE": 0.79}, {"member": "bridging the two atoms of one dimer (Si and Si)", "r²SCAN+rVV10": 0.72, "HSE06-D3(BJ)": 0.82, "rev-vdW-DF2": 0.61, "RPBE": 0.64}], "agreement": {"margin": 0.03, "all methods but RPBE": {"on_each_member's_sign": {"agree": 2, "disagree": 0}, "on_each_pair's_order": {"agree": 1, "disagree": 0}}, "all methods": {"on_each_member's_sign": {"agree": 2, "disagree": 0}, "on_each_pair's_order": {"agree": 1, "disagree": 0}}, "HSE06-D3(BJ) against r²SCAN+rVV10": {"on_each_member's_sign": {"agree": 2, "disagree": 0}, "on_each_pair's_order": {"agree": 1, "disagree": 0}, "mean_difference": 0.075, "mean_absolute_difference_as_percent_of_the_mean_size": 9.1, "mean_absolute_difference_in_changes_between_members_as_percent_of_their_mean_size": 23.8}, "rev-vdW-DF2 against r²SCAN+rVV10": {"on_each_member's_sign": {"agree": 2, "disagree": 0}, "on_each_pair's_order": {"agree": 1, "disagree": 0}, "mean_difference": -0.1, "mean_absolute_difference_as_percent_of_the_mean_size": 12.1, "mean_absolute_difference_in_changes_between_members_as_percent_of_their_mean_size": 9.5}, "RPBE against r²SCAN+rVV10": {"on_each_member's_sign": {"agree": 2, "disagree": 0}, "on_each_pair's_order": {"agree": 1, "disagree": 0}, "mean_difference": -0.11, "mean_absolute_difference_as_percent_of_the_mean_size": 13.3, "mean_absolute_difference_in_changes_between_members_as_percent_of_their_mean_size": 28.6}}}, {"quantity": "the largest rise on the whole way from the reactants to the products, any desorption included, in eV", "methods_and_checks": ["Plane-wave PAW DFT on slabs in the DFT code, with no zero-point terms. A learned potential proposed the structures, r²SCAN+rVV10 converged them, and any other method is a single point on those. This sort of step missed our check against measurements. Against a barrier that we estimated from the measured lifetime of SiH₃ on Si(001) and an assumed prefactor, with zero-point terms added and the lowest of our mechanisms, r²SCAN+rVV10 was 0.34 eV too low (36% of its size). On the same structures the error was 0.34 eV (37%) in HSE06-D3(BJ), 0.53 eV (56%) in rev-vdW-DF2, 0.40 eV (43%) in RPBE. RPBE has no dispersion term, so can put a state that dispersion binds, as it does a large adsorbed molecule, far too high. The methods' agreement is therefore also counted without it."], "members": [{"member": "bridging neighbouring atoms of two dimers in one row (Si and Si)", "note": "Its own record lists a doubt.", "r²SCAN+rVV10": 0.93, "HSE06-D3(BJ)": 0.98, "rev-vdW-DF2": 0.84, "RPBE": 0.79}, {"member": "bridging the two atoms of one dimer (Si and Si)", "r²SCAN+rVV10": 0.72, "HSE06-D3(BJ)": 0.82, "rev-vdW-DF2": 0.61, "RPBE": 0.64}], "agreement": {"margin": 0.03, "all methods but RPBE": {"on_each_member's_sign": {"agree": 2, "disagree": 0}, "on_each_pair's_order": {"agree": 1, "disagree": 0}}, "all methods": {"on_each_member's_sign": {"agree": 2, "disagree": 0}, "on_each_pair's_order": {"agree": 1, "disagree": 0}}, "HSE06-D3(BJ) against r²SCAN+rVV10": {"on_each_member's_sign": {"agree": 2, "disagree": 0}, "on_each_pair's_order": {"agree": 1, "disagree": 0}, "mean_difference": 0.075, "mean_absolute_difference_as_percent_of_the_mean_size": 9.1, "mean_absolute_difference_in_changes_between_members_as_percent_of_their_mean_size": 23.8}, "rev-vdW-DF2 against r²SCAN+rVV10": {"on_each_member's_sign": {"agree": 2, "disagree": 0}, "on_each_pair's_order": {"agree": 1, "disagree": 0}, "mean_difference": -0.1, "mean_absolute_difference_as_percent_of_the_mean_size": 12.1, "mean_absolute_difference_in_changes_between_members_as_percent_of_their_mean_size": 9.5}, "RPBE against r²SCAN+rVV10": {"on_each_member's_sign": {"agree": 2, "disagree": 0}, "on_each_pair's_order": {"agree": 1, "disagree": 0}, "mean_difference": -0.11, "mean_absolute_difference_as_percent_of_the_mean_size": 13.3, "mean_absolute_difference_in_changes_between_members_as_percent_of_their_mean_size": 28.6}}}, {"quantity": "the reaction energy, in eV", "methods_and_checks": ["Plane-wave PAW DFT on slabs in the DFT code, with no zero-point terms. A learned potential proposed the structures, r²SCAN+rVV10 converged them, and any other method is a single point on those. This sort of step missed our check against measurements. Against a barrier that we estimated from the measured lifetime of SiH₃ on Si(001) and an assumed prefactor, with zero-point terms added and the lowest of our mechanisms, r²SCAN+rVV10 was 0.34 eV too low (36% of its size). On the same structures the error was 0.34 eV (37%) in HSE06-D3(BJ), 0.53 eV (56%) in rev-vdW-DF2, 0.40 eV (43%) in RPBE. RPBE has no dispersion term, so can put a state that dispersion binds, as it does a large adsorbed molecule, far too high. The methods' agreement is therefore also counted without it."], "members": [{"member": "bridging neighbouring atoms of two dimers in one row (Si and Si)", "note": "Its own record lists a doubt.", "r²SCAN+rVV10": -0.33, "HSE06-D3(BJ)": -0.25, "rev-vdW-DF2": -0.3, "RPBE": -0.23}, {"member": "bridging the two atoms of one dimer (Si and Si)", "r²SCAN+rVV10": -0.18, "HSE06-D3(BJ)": -0.04, "rev-vdW-DF2": -0.2, "RPBE": -0.2}], "agreement": {"margin": 0.03, "all methods but RPBE": {"on_each_member's_sign": {"agree": 2, "disagree": 0}, "on_each_pair's_order": {"agree": 1, "disagree": 0}}, "all methods": {"on_each_member's_sign": {"agree": 2, "disagree": 0}, "on_each_pair's_order": {"agree": 0, "disagree": 0, "too_close_to_tell": 1}}, "HSE06-D3(BJ) against r²SCAN+rVV10": {"on_each_member's_sign": {"agree": 2, "disagree": 0}, "on_each_pair's_order": {"agree": 1, "disagree": 0}, "mean_difference": 0.11, "mean_absolute_difference_as_percent_of_the_mean_size": 43.1, "mean_absolute_difference_in_changes_between_members_as_percent_of_their_mean_size": 40.0}, "rev-vdW-DF2 against r²SCAN+rVV10": {"on_each_member's_sign": {"agree": 2, "disagree": 0}, "on_each_pair's_order": {"agree": 1, "disagree": 0}, "mean_difference": 0.005, "mean_absolute_difference_as_percent_of_the_mean_size": 9.8, "mean_absolute_difference_in_changes_between_members_as_percent_of_their_mean_size": 33.3}, "RPBE against r²SCAN+rVV10": {"on_each_member's_sign": {"agree": 2, "disagree": 0}, "on_each_pair's_order": {"agree": 0, "disagree": 0, "too_close_to_tell": 1}, "mean_difference": 0.04, "mean_absolute_difference_as_percent_of_the_mean_size": 23.5, "mean_absolute_difference_in_changes_between_members_as_percent_of_their_mean_size": 80.0}}}]}